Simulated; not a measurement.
{"formula": "BaV2O6", "space_group": "C222", "property": "Seebeck coefficient against doping and temperature", "of": {"carriers": "electrons"}, "method": {"name": "Boltzmann equation at a constant relaxation time, on HSE06's bands with spin–orbit coupling, as our own script fitted them to its levels and r²SCAN's", "program": "The DFT code and BoltzTraP2 26.3.1"}, "notes": ["BoltzTraP2 interpolated the bands from 107 k-points that symmetry leaves distinct, and misses further points near the edges by about 1 meV.", "Each mass is that of one parabolic band with as many electrons and the same conductivity or Seebeck coefficient.", "While one sign of carrier conducts, the coefficient depends on how the relaxation time changes with energy, and not on its length. The second set of values has scattering in proportion to the density of states, which in doped crystals missed measurements by more, nearly always falling short, and sometimes had the wrong sign.", "The highest power factor is sought among the dopings of 10¹⁷ to 10²¹ per cm³ that give the coefficient the carriers' own sign, and leave the Fermi level within 0.5 eV of the gap.", "Doping only moves the Fermi level in the static crystal's bands, which is crude at 10²¹ per cm³. Phonon drag and polarons are left out, and whether the crystal can be so doped or so heated isn't calculated.", "The remaining notes are on the crystal's structure and ground state.", "In our tests on thirteen oxides of pentavalent V, the gap in r²SCAN was from 13% narrower than the measured one to 30% wider, and more often wider."], "caution": "Some of these results are doubtful; see the notes after them.", "structure": {"cell": {"a": 8.479, "b": 12.667, "c": 7.929}, "sites": [["Ba", "2a", 0, 0, 0], ["Ba", "4h", 0, 0.1638, 0.5], ["V", "4k", 0.25, 0.25, 0.9346], ["V", "8l", 0.176, 0.4265, 0.2599], ["O", "4j", 0, 0.5, 0.2464], ["O", "8l", 0.094, 0.2257, 0.8178], ["O", "8l", 0.1671, 0.001, 0.7005], ["O", "8l", 0.1686, 0.3402, 0.4124], ["O", "8l", 0.2244, 0.3668, 0.0615]], "relaxed_in": "r²SCAN", "starting_structure": "a calculated one from the Materials Project"}, "values": {"net_doping_per_cm3": [1e+18, 1e+19, 1e+20, 1e+21], "seebeck_coefficient_microvolt_per_K": {"300 K": [-671, -474, -282, -119], "600 K": [-755, -557, -359, -166], "900 K": [-780, -582, -383, -182]}, "seebeck_coefficient_with_scattering_by_density_of_states_microvolt_per_K": {"300 K": [-589, -392, -204, -93], "600 K": [-715, -517, -322, -152], "900 K": [-762, -563, -366, -174]}, "seebeck_coefficient_by_axis_microvolt_per_K": {"a": {"300 K": [-668, -470, -279, -117], "600 K": [-754, -556, -358, -166], "900 K": [-781, -582, -384, -184]}, "b": {"300 K": [-680, -483, -292, -127], "600 K": [-762, -564, -366, -171], "900 K": [-784, -586, -387, -185]}, "c": {"300 K": [-627, -428, -232, -39], "600 K": [-679, -481, -282, -75], "900 K": [-706, -507, -308, -101]}}, "conductivity_over_relaxation_time_1e18_per_ohm_m_s": {"300 K": [0.0082, 0.082, 0.79, 6.8], "600 K": [0.0066, 0.066, 0.66, 6.1], "900 K": [0.0057, 0.057, 0.57, 5.3]}, "conductivity_over_relaxation_time_by_axis_1e18_per_ohm_m_s": {"a": {"300 K": [0.0072, 0.072, 0.7, 5.8], "600 K": [0.0057, 0.057, 0.57, 5.2], "900 K": [0.005, 0.05, 0.49, 4.6]}, "b": {"300 K": [0.015, 0.15, 1.5, 13], "600 K": [0.013, 0.13, 1.3, 12], "900 K": [0.012, 0.12, 1.1, 11]}, "c": {"300 K": [0.0024, 0.024, 0.23, 1.2], "600 K": [0.0012, 0.012, 0.11, 0.74], "900 K": [0.00072, 0.0072, 0.069, 0.5]}}, "fermi_level_above_the_conduction_band_bottom_eV": {"300 K": [-0.13, -0.08, -0.01, 0.07], "600 K": [-0.33, -0.21, -0.09, 0.05], "900 K": [-0.55, -0.37, -0.19, 0.01]}, "conductivity_mass_in_electron_masses": {"300 K": [3.4, 3.4, 3.5, 4.2], "600 K": [4.2, 4.2, 4.3, 4.6], "900 K": [4.9, 4.9, 5.0, 5.3]}, "seebeck_mass_in_electron_masses": {"300 K": [4.0, 4.0, 4.1, 4.5], "600 K": [3.8, 3.8, 3.8, 3.5], "900 K": [3.1, 3.1, 3.0, 2.7]}, "highest_power_factor_over_relaxation_time_1e10_W_per_m_K2_s": {"300 K": 10, "600 K": 17, "900 K": 18}, "doping_at_that_power_factor_per_cm3": {"300 K": 7e+20, "600 K": 9e+20, "900 K": 9e+20}, "seebeck_coefficient_at_that_power_factor_microvolt_per_K": {"300 K": -147, "600 K": -178, "900 K": -192}, "gap_of_these_bands_eV": 4.34}, "ground_state": {"method": "r²SCAN", "program": "dft", "energy_above_hull_meV_per_atom": 0, "magnetic_order": "none"}, "notes_on_the_results": {"notes": ["The bands are r²SCAN's, corrected by a fit to HSE06's own levels at 38 k-points. Near the edges the fit misses a point that is left out of it by about 4 meV, on average.", "The bands have a gap of 4.34 eV, against a gap of 3.14 eV in r²SCAN with spin–orbit coupling.", "Within 0.3 eV of their bottom, the conduction bands have minima at the zone-boundary point k = (0, 1, 0.5) (one valley) and at the zone-boundary point k = (0, 1, 0) (one valley, 0.13 eV higher). Here k is in the reciprocal axes of the conventional cell. Valleys with a barrier of under 15 meV between them count as one.", "The values without an axis are for grains of all orientations side by side. It can conduct under 5% as well along c as it does at best, so the coefficient there is of little use.", "The remaining notes are on the crystal's structure and ground state.", "Only estimates put some other structures of this formula higher, so one may still be lower. They rest partly on a stored DFT result in the DFT code's r²SCAN+rVV10, shifted by a fit to the scale of the DFT code's r²SCAN, and partly on a structure that a learned potential relaxed, and DFT didn't."], "on_the_method": {"known_error": "In our only tests with gaps over 1 eV in r²SCAN, on three oxides and TiCoSb, whose gaps reach 2.2 eV, it fell short of all 14 measured coefficients, typically by a third."}}, "run_times": {"this_property": ["r²SCAN+SOC single point with band energies, 5 runs (27 atoms, 3×3×3 k-mesh): from 28 s (bands at 11 k-points) to 91 s (bands at 54 k-points) on 16 vCPUs (AMD EPYC), summing to 4.7 min.", "Gaussian-process model of a hybrid's correction to the bands, 3 runs: 2 s each on 4 vCPUs, summing to 6 s.", "HSE06+SOC single point with band energies, 5 runs (27 atoms, 3×3×3 k-mesh, bands at 6 k-points, light settings): 9.1 to 12 min each on 16 vCPUs (AMD EPYC), summing to 55 min.", "BoltzTraP2, band interpolation and Boltzmann transport (27 atoms, 50 bands, 107 irreducible k-points): 7 s on 4 vCPUs (Intel Xeon).", "BoltzTraP2, band interpolation and search for valleys (27 atoms, 50 bands, 107 irreducible k-points): 2 s on 4 vCPUs (Intel Xeon).", "Together these used 16 vCPU-hours."]}}